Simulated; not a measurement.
{"formula": "Sc2InIrO8", "space_group": "Cmmm", "property": "lattice thermal conductivity", "of": {"temperature_K": 600}, "method": {"name": "the phonons' Boltzmann equation with three-phonon, four-phonon and isotope scattering but none by electrons or spins, and wave-like tunnelling between branches, on forces from r²SCAN", "program": "The DFT code, phono3py 4.13 and FourPhonon 1.3, with our own scripts for the force constants", "known_error": "In our test on six metals, against the lattice's part in published calculations that have the electrons' scattering, three came within 15% and three were about 2 to 4 times too high, and four carbides and nitrides that we checked for their high values were 4 to 9 times too high."}, "notes": ["The crystal is taken as perfectly ordered, and any mixing of its elements on one kind of site, as in a solid solution, would usually lower the conductivity, and greatly if their masses differ widely.", "The conductivity is a mean over directions, for the perfect lattice as it is at 0 K, whether or not that survives to this temperature.", "The force constants were fitted to the forces in 112 randomly displaced supercells, without the long-range forces of Born charges, which need a gap.", "The forces are those of the ferromagnetic state that was calculated, at 0 K. Heat that the spins carry is left out, and so is their scattering of phonons. That scattering would lower the lattice's part, above all where the spins are disordered.", "In r²SCAN the crystal has no gap, or one of under 0.1 eV. Heat that electrons carry, which is most of a good metal's, is left out, and so is their scattering of phonons. In our test, InAs, InSb and black phosphorus, whose calculated gaps are under 0.1 eV, came within 13% of their measured conductivities. Cu, TiC and θ-TaN came within 15% of the lattice's part in published calculations that have that scattering, but W was 4 times as high. Al was about 2 to 3.5 times as high as published even without it. TiN, HfN, TaC and NbC, which were checked for their high values, were 4 to 9 times as high as published lattice parts.", "The strongest bonds set the cubic forces' share, which says little of a loosely held atom.", "The carriers' medians are weighted by the heat that each mode carries, and that of the free path needn't be the product of the other two. These medians follow whichever modes still carry the heat, so more scattering can raise them.", "Branches are counted from the lowest at each wavevector.", "The phonons' mesh has 686 wavevectors, and a listed mode's share of the heat is that of all its equivalent wavevectors together. The modes nearest Γ also stand for the longer waves that the mesh misses, so their shares, and those of the lowest frequencies, depend on the mesh.", "Tunnelling between branches is in the conductivity, and is left out of the shares of the heat and of the medians.", "The heat capacity and the diffusivity too are the vibrations' alone.", "The supercells' electrons are smeared by 0.2 eV, which weakens any anomaly that comes from the Fermi surface.", "Wavevectors q are in the reciprocal axes of the conventional cell.", "The values leave out spin–orbit coupling.", "The remaining notes are on the crystal's structure and ground state.", "Without a U, r²SCAN can turn an insulating oxide or halide with moments into a metal.", "The magnetic orders were compared without spin–orbit coupling, which is strong on Ir, and can change which is lowest.", "r²SCAN can give a metal moments that are too large, or that the real one lacks, and can choose the wrong order."], "caution": "Some of these results are doubtful; see the notes after them.", "values": {"conductivity_W_per_m_K": 4.8, "conductivity_by_axis_W_per_m_K": {"a": 5.2, "b": 3.8, "c": 5.2}, "isotopically_pure_conductivity_W_per_m_K": 4.8, "conductivity_in_100_nm_grains_W_per_m_K": 3.6, "conductivity_by_axis_within_one_100_nm_grain_W_per_m_K": {"a": 4.1, "b": 2.9, "c": 3.9}, "frequency_below_which_heat_is_carried_in_100_nm_grains_cm-1": {"50%": 84, "90%": 248}, "percent_of_heat_by_the_lowest_three_branches_in_100_nm_grains": 62, "lattice_thermal_diffusivity_mm2_per_s": 1.5, "isochoric_heat_capacity_MJ_per_m3_K": 3.19, "heat_carriers": {"median_free_path_nm": 18, "median_speed_km_per_s": 3.1, "median_lifetime_ps": 4.6, "percent_of_heat_capacity_that_carries_half_the_heat": 0.87}, "frequency_below_which_heat_is_carried_cm-1": {"50%": 68, "90%": 207}, "percent_of_heat_by_frequency_cm-1": {"0 to 50": 31, "50 to 100": 37, "100 to 150": 17, "150 to 200": 6, "200 to 250": 3, "250 to 300": 1, "300 to 350": 1, "350 to 400": 1, "over 400": 4}, "percent_of_heat_by_branch": {"1": 29, "2": 27, "3": 15, "4": 8, "5": 4, "6": 2, "7 to 36": 15}, "modes_that_carry_the_most_heat": [{"branch": 2, "at": "q = (0, 1/7, 0)", "equivalent_wavevectors": 2, "frequency_cm-1": 22, "speed_km_per_s": 3.1, "lifetime_ps": 96, "percent_of_heat": 3.3}, {"branch": 2, "at": "q = (1/7, 0, 0)", "equivalent_wavevectors": 2, "frequency_cm-1": 26, "speed_km_per_s": 3.5, "lifetime_ps": 59, "percent_of_heat": 2.7}, {"branch": 2, "at": "q = (0, 0, 1/7)", "equivalent_wavevectors": 2, "frequency_cm-1": 27, "speed_km_per_s": 3.6, "lifetime_ps": 50, "percent_of_heat": 2.4}, {"branch": 3, "at": "q = (0, 0, 1/7)", "equivalent_wavevectors": 2, "frequency_cm-1": 54, "speed_km_per_s": 7.1, "lifetime_ps": 13, "percent_of_heat": 2.4}, {"branch": 1, "at": "q = (0, 1/7, 1/7)", "equivalent_wavevectors": 4, "frequency_cm-1": 31, "speed_km_per_s": 3.3, "lifetime_ps": 35, "percent_of_heat": 2.3}, {"branch": 1, "at": "q = (1/7, 1/7, 0)", "equivalent_wavevectors": 4, "frequency_cm-1": 34, "speed_km_per_s": 3.3, "lifetime_ps": 35, "percent_of_heat": 2.3}, {"branch": 1, "at": "q = (0, 0, 1/7)", "equivalent_wavevectors": 2, "frequency_cm-1": 24, "speed_km_per_s": 3.2, "lifetime_ps": 59, "percent_of_heat": 2.2}, {"branch": 1, "at": "q = (1/7, 0, 1/7)", "equivalent_wavevectors": 4, "frequency_cm-1": 29, "speed_km_per_s": 2.9, "lifetime_ps": 42, "percent_of_heat": 2.2}], "heat_capacity_weighted_anharmonic_linewidth_percent_of_frequency": 4.7, "cubic_forces_at_classical_thermal_displacements_percent_of_harmonic": 22, "four_phonon_percent_of_heat_carrying_phonons_scattering": 13, "tunnelling_percent_of_conductivity": 10}, "structure": {"cell": {"a": 6.609, "b": 6.791, "c": 6.448}, "sites": [["Sc", "4k", 0, 0, 0.2452], ["In", "2b", 0.5, 0, 0], ["Ir", "2c", 0.5, 0, 0.5], ["O", "4g", 0.1928, 0, 0], ["O", "4h", 0.2137, 0, 0.5], ["O", "8n", 0, 0.3088, 0.2858]], "relaxed_in": "r²SCAN", "starting_structure": "a calculated one from the Alexandria database"}, "ground_state": {"method": "r²SCAN", "program": "dft", "energy_above_hull_meV_per_atom": 93, "magnetic_order": "ferromagnetic", "kind_of_order_is_decided_in_this_method": false}, "notes_on_the_results": {"notes": ["The conductivity would be 14% higher without four-phonon scattering, and unchanged in the relaxation-time approximation.", "Our own correction for the longest sound waves, which phono3py's mesh samples poorly, gives 12% of the conductivity.", "The grains' walls are taken to scatter every phonon. The conductivity in grains includes 0.50 W/(m K) of tunnelling, which was calculated again with the walls' scattering added to the modes' widths. The values by axis within one grain include tunnelling.", "Tunnelling isn't calculated again for the mean values without four-phonon scattering and with one isotope of each element, but is held at 0.49 W/(m K).", "By the fitted force constants, the lowest optical mode at Γ is 90 cm⁻¹, moving the atoms mostly along b, with 75% of its kinetic energy on In and 18% on Ir; and the lowest mode of the waves that double the cell, at the zone-boundary point q = (1, 0, 0), is 55 cm⁻¹, moving the atoms mostly along a, with 32% of its kinetic energy on In, 30% on Ir, 23% on Sc and 15% on O. A mode can be low because its atoms are heavy, so these shares needn't show which atom is held most loosely.", "At 600 K its phonons are strongly damped. Heat then also shifts their frequencies, which is left out, and can change the value by a third or more.", "A separate calculation of its harmonic spectrum, by frozen waves, found no imaginary mode at its own wavevectors.", "The remaining notes are on the crystal's structure and ground state.", "The magnetic order is undecided, since the lowest states are too close to rank with confidence.", "Spin–orbit coupling takes the ground state's density of states at the Fermi level from 0.16 to 0.22 per eV per atom."]}, "run_times": {"this_property": ["Drawing of randomly displaced supercells: 2 s on 4 vCPUs (AMD EPYC).", "r²SCAN single point, 122 runs (spin-polarised): from 23 s (36 atoms, 36 k-points) to 3.0 min (60 atoms, 32 k-points) on 16 vCPUs, summing to 96 min.", "phono3py and FourPhonon, phonon Boltzmann transport with three-phonon scattering and randomly sampled four-phonon processes, after a fit of force constants to given forces (12 atoms, 686 three-phonon q-points): 5.3 min on 16 vCPUs (AMD EPYC).", "Together these used 27 vCPU-hours."]}}